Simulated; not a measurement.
{"property": "core-level binding energies and their shifts (XPS)", "surface": "amorphous SiO₂ with 4.1 OH per nm²", "species": "HNEtMe (ethylmethylamine), adsorbed whole. No atom of it is within bonding distance of the surface. It accepts 1 hydrogen bond.", "structure_from": "r²SCAN+rVV10 in our DFT code relaxed it, after a search with a learned potential. It's the lowest structure found in which the adsorbate stays whole, but the search also met a lower product of a reaction. In that functional it lies at -1.07 eV from the clean slab and the free adsorbate.", "series": ["Core levels after adsorption of the secondary amines on amorphous SiO₂ with 4.1 OH per nm², changing the alkyl groups", "Core levels after adsorption of HNEtMe on hydroxylated amorphous oxides, changing the oxide", "Core levels after adsorption of HNEtMe on hydroxylated SiO₂, changing its form and face", "Core levels after adsorption of HNEtMe on the metals, nitrides and oxides that meet in selective deposition, changing the surface"], "slab": "The slab was cut from a glass that the learned potential PET-MAD-S 1.6 quenched from the melt, and that r²SCAN+rVV10 relaxed to zero stress. Its lower part is held, and the cut bonds there are capped with H or OH. That potential chose which silanols to condense, and annealed the top, and r²SCAN+rVV10 then chose among several forms. Here its cell has 60 O, 29 Si, 21 H, 3 C and N in all, on 1.45 nm², which makes 0.69 of the added species per nm². This is one patch of 1.5 nm² of one glass, whose sites differ from each other and from other patches'. It has strained small rings, and hollows about 5 Å deep. The clean face is metastable, as a rearranged form of a slab of 101 atoms lies about 1.6 eV lower in r²SCAN+rVV10.", "definition": "A binding energy is the energy that takes one electron out of that atom's core shell, with the other electrons relaxed and the nuclei held, as in the main line of an X-ray photoelectron spectrum (XPS). It counts from the clean face's vacuum level, with the substrate's own lines held where they are on the clean face, as spectra are aligned in practice. A measured spectrum counts from the sample's Fermi level, and so lies several eV lower, so it's the distances between the lines here, the substrate's included, that compare with one. A shift is this line less the other, so that a positive one is a higher binding energy. Its initial-state part is the change in the depth of the shell's Kohn–Sham level without a hole, and its final-state part is the rest, which is negative where the hole is better screened. Satellites, multiplets and vibrations are left out.", "method": "Plane-wave PAW DFT in VASP 6.6.1, in r²SCAN, HSE06 and PBEsol, all on that one structure, with a cutoff of 450 eV, real-space projectors, Gaussian smearing of 0.05 eV, the Γ point, and the Coulomb kernel cut off across the vacuum. The PAW files are O, Si_GW, H, C and N_GW. Each energy is the difference of two self-consistent total energies, with and without the hole (ΔSCF). The hole is spherical and has no spin, and the rest of the core is frozen. The runs have no spin. The electron leaves the slab. Our own classical correction turns the thin slab, with a hole in every cell, into a thick solid with one hole. It treats the hole as a charge in a layered dielectric (after Komsa and Pasquarello, Phys. Rev. Lett. 110, 095505, 2013), whose permittivity is the slab's own answer to a field in r²SCAN. With a hole the bands' fillings are held, with few or no empty bands, so VASP's warnings of too few bands and of their order are expected. The energy is minimised until a step gains under 3 meV, or for at most 16 steps (twice, if those still gain over 30), in PBEsol from the ground state's orbitals, and then in each other functional from the last one's. That aims at the state which grows out of the ground state, though where the hole pulls an empty level down, electrons can drift into it. Charges are Bader's, from critic2, and count the hole's own. They're only a rough guide to a shift, since a hole makes its atom's basin swell, and the border between two atoms of one element moves easily. So a species' gain of Bader electrons overstates what the hole draws from the slab, most of all where its atom is bonded to the surface. A bond here is a distance within about 0.4 Å of the sum of two covalent radii.", "scale": "The calculation gives only differences, so each functional is made to match one measured line of each element, which no shift depends on: N 1s at 405.52 eV in NH3 gas (as given by Jana and Herbert, 2023); C 1s at 290.84 eV in CH4 gas (as given by Wang and Chong, 2025); O 1s at 539.9 eV in H2O gas (as given by Ozaki et al., 2016); Si 2p3/2 at 107.1 eV in SiH4 gas (our estimate from the 107.3 eV that Ozaki et al., 2016 give for Si 2p, which we take for the doublet's centre).", "known_errors": "Our lab check was on OH, water and small molecules on oxides, half of them on TiO₂. r²SCAN missed 14 measured shifts between two lines of one element in one sample by 0.30 eV on average, or 11% of their mean size (HSE06 by 0.31 eV and PBEsol by 0.29 eV), and by 1.1 at most, and had the right sign in 14 of the 14 of 0.2 eV or more. It missed 4 distances between lines of unlike elements by 0.34 eV on average, or 0.16% (HSE06 by 0.26 eV and PBEsol by 0.53 eV), and by 0.5 at most. That met our own marks. It had no case like this one, with such a species on this sort of substrate, so these values' errors may be larger. On the molecules by which we chose the PAW files, r²SCAN's shifts differed on average from those of all-electron PySCF, whose whole core relaxes, by 0.04 eV for N (1%; 8 molecules; 0.02 eV in the final-state part alone), 0.05 eV for C (1%; 10 molecules; 0.03 eV in the final-state part alone), 0.03 eV for O (2%; 8 molecules; 0.05 eV in the final-state part alone) and 0.18 eV for Si (7%; 6 molecules; 0.11 eV in the final-state part alone). In tests on a few insulators and semiconductors, a line moved by 0.03 eV on average and 0.16 at most with the holes twice as far apart, at the same coverage (21 holes, in PBEsol); by 0.03 eV on average and 0.10 at most with a thicker slab (9 holes, in PBEsol); by 0.01 eV on average and 0.08 at most with a finer k-mesh (15 holes, in PBEsol); by 0.03 eV on average and 0.13 at most with a cutoff of 600 eV and exact projectors (9 holes, in r²SCAN). Between our thin slabs of one compound, the distance of the substrate's own lines from each other varies by up to about 0.4 eV (0.7 in SrTiO₃). No shift of a surface species from a free molecule was checked against measurements, and such a one also has the error of the face's vacuum level. The lines are for this coverage, and include the field of the species in the other cells. In three PBEsol tests outside metals, a quarter of the coverage moved a line by 0.14 to 0.37 eV, or 14 to 27% of the species' change to the vacuum level. A line also depends on its structure: bonds 0.02 Å shorter moved one molecule's Hf 4f by 0.22 eV.", "substrate": {"about": "Its own lines are of a hole on one atom near the clean slab's middle, which is only 5 Å under its outermost atoms, moved by their initial-state shifts to the mean of that element's atoms there.", "binding_energy_eV": {"Si 2p3/2": {"r²SCAN": 108.86, "HSE06": 108.91, "PBEsol": 108.59}, "O 1s": {"r²SCAN": 538.2, "HSE06": 538.17, "PBEsol": 538.16}}, "standard_deviation_of_those_atoms'_levels_in_r²SCAN_eV": {"Si": 0.18, "O": 0.16}, "electronic_permittivity_in_the_slab's_middle_in_r²SCAN": 2.3, "change_of_the_vacuum_level_from_the_clean_face's_in_r²SCAN_eV": -0.34}, "lines": [{"line": "N 1s", "atom": "N1", "which_is": "N in HNEtMe (which has no bond to the surface), bonded to H and 2 C", "atoms_like_it_with_itself": 1, "bond_lengths_ang": {"H": [1.02], "C": [1.47, 1.47]}, "hydrogen_bonds": ["accepted from O, 1.48 Å from the H"], "height_over_the_clean_face's_outermost_heavy_atom_ang": -0.6, "binding_energy_eV": {"r²SCAN": 405.3, "HSE06": 405.35, "PBEsol": 405.34}, "shifts": [{"from": "free HNEtMe's N bonded to H and 2 C", "eV": {"r²SCAN": 0.66, "HSE06": 0.7, "PBEsol": 0.6}, "initial-state_part_in_r²SCAN_eV": 1.7, "final-state_part_in_r²SCAN_eV": -1.04}], "in_r²SCAN": {"bader_charge_without_and_with_the_hole_e": [-1.16, -1.17], "species'_gain_of_bader_electrons_with_the_hole": 0.15, "correction_for_the_hole's_images_already_included_eV": 2.29}}, {"line": "C 1s", "atom": "C2", "which_is": "C in HNEtMe (which has no bond to the surface), bonded to 2 H, N and C", "atoms_like_it_with_itself": 1, "bond_lengths_ang": {"H": [1.09, 1.1], "N": [1.47], "C": [1.51]}, "height_over_the_clean_face's_outermost_heavy_atom_ang": -0.5, "binding_energy_eV": {"r²SCAN": 291.45, "HSE06": 291.48, "PBEsol": 291.42}, "shifts": [{"from": "free HNEtMe's C bonded to 2 H, N and C", "eV": {"r²SCAN": 0.13, "HSE06": 0.13, "PBEsol": 0.05}, "initial-state_part_in_r²SCAN_eV": 0.95, "final-state_part_in_r²SCAN_eV": -0.82}], "in_r²SCAN": {"bader_charge_without_and_with_the_hole_e": [0.36, -0.77], "species'_gain_of_bader_electrons_with_the_hole": 0.08, "correction_for_the_hole's_images_already_included_eV": 2.29}}, {"line": "C 1s", "atom": "C3", "which_is": "C in HNEtMe (which has no bond to the surface), bonded to 3 H and N", "atoms_like_it_with_itself": 1, "bond_lengths_ang": {"H": [1.09, 1.09, 1.1], "N": [1.47]}, "height_over_the_clean_face's_outermost_heavy_atom_ang": 0.6, "binding_energy_eV": {"r²SCAN": 291.42, "HSE06": 291.44, "PBEsol": 291.36}, "shifts": [{"from": "free HNEtMe's C bonded to 3 H and N", "eV": {"r²SCAN": 0.11, "HSE06": 0.11, "PBEsol": 0.04}, "initial-state_part_in_r²SCAN_eV": 0.89, "final-state_part_in_r²SCAN_eV": -0.78}], "in_r²SCAN": {"bader_charge_without_and_with_the_hole_e": [0.38, -0.79], "species'_gain_of_bader_electrons_with_the_hole": 0.08, "correction_for_the_hole's_images_already_included_eV": 2.4}}, {"line": "C 1s", "atom": "C4", "which_is": "C in HNEtMe (which has no bond to the surface), bonded to 3 H and C", "atoms_like_it_with_itself": 1, "bond_lengths_ang": {"H": [1.09, 1.09, 1.09], "C": [1.51]}, "height_over_the_clean_face's_outermost_heavy_atom_ang": -1.8, "binding_energy_eV": {"r²SCAN": 290.13, "HSE06": 290.14, "PBEsol": 290.08}, "shifts": [{"from": "free HNEtMe's C bonded to 3 H and C", "eV": {"r²SCAN": -0.45, "HSE06": -0.45, "PBEsol": -0.54}, "initial-state_part_in_r²SCAN_eV": 0.52, "final-state_part_in_r²SCAN_eV": -0.97}], "in_r²SCAN": {"bader_charge_without_and_with_the_hole_e": [-0.03, -1.13], "species'_gain_of_bader_electrons_with_the_hole": 0.07, "correction_for_the_hole's_images_already_included_eV": 2.19}}], "agreement_of_the_functionals": {"shifts_whose_sign_they_agree_on": 2, "shifts_whose_sign_they_disagree_on": 0, "other_shifts_within_0.1_eV_of_zero_in_one_or_more": 2, "their_mean_span": "0.08 eV, or 24% of the shifts' mean size"}, "structure": {"about": "In Å, with z along the outward normal. The atoms with lines are numbered, and the rest of the species and the slab's nearest atoms follow.", "cell_ang": [[12.048, 0.0, 0.0], [-0.184, 12.041, 0.0], [0.0, 0.0, 22.0]], "atoms": ["N1 0.00 0.00 0.00", "C2 -0.24 -1.45 0.12", "C3 -0.34 0.72 1.23", "C4 0.05 -2.16 -1.18", "H -0.18 -3.23 -1.09", "H 1.09 -2.08 -1.47", "H -0.56 -1.76 -2.00", "H -1.28 -1.62 0.44", "H 0.41 -1.82 0.92", "H -0.58 0.35 -0.76", "H 0.33 0.38 2.03", "H -0.18 1.79 1.08", "H -1.37 0.55 1.54", "H 1.43 0.29 -0.26", "O -2.72 0.14 -1.88", "O -0.12 3.66 -0.66", "O 2.47 0.55 -0.34", "O 3.28 -0.97 -2.42", "O 2.43 -4.26 -2.10", "O -0.55 0.00 -4.02", "O -3.01 -2.45 -2.95", "O -0.71 2.21 -2.74", "O -2.39 2.46 -0.72", "H 2.81 -3.28 0.44", "O 3.63 -1.85 0.07", "Si 3.55 -0.50 -0.86", "Si -1.31 3.26 -1.65", "Si -3.52 1.43 -1.23", "Si -3.52 -0.90 -2.86", "O 2.52 -4.21 0.55", "Si 0.29 1.37 -3.69", "H 2.52 2.38 -0.59", "O 1.72 0.95 -3.12", "Si 2.68 -5.15 -0.73", "O 1.55 -6.30 -0.66", "O 2.53 3.36 -0.62", "Si 2.99 0.05 -3.63"]}, "run_times": ["the ground state of a slab in VASP, in PBEsol and then r²SCAN and then HSE06, with its answer to a field (114 atoms): 881 s on 16 vCPUs (AMD EPYC).", "a core hole of a slab in VASP, in PBEsol and then r²SCAN and then HSE06, 4 runs (114 atoms): 485 to 619 s each on 16 vCPUs (AMD EPYC)."]}